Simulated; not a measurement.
{"formula": "Mn2SnS6", "space_group": "C2/m", "property": "magnetocrystalline anisotropy and orbital moments", "method": {"name": "r²SCAN with spin–orbit coupling, in the projected form, by second variation", "program": "dft", "known_error": "On insulators with first-row d³ or high-spin d⁵ ions in our tests, it missed the measured anisotropy by up to 0.35 meV per magnetic atom. On eight of those in the DFT code, second variation missed by up to 0.13 meV, which was half of that crystal's measured value, and gave the wrong sign for one with a tiny anisotropy. r²SCAN has no unique form for spins that can tilt. On 60 random magnets with small cells, in the DFT code but with older PAW data and coarser k-meshes, the spin–orbit part in its multicollinear form, which we trust less, differed from the projected form's by a median of 21%, and had the other sign for 6. In the projected form, second variation came within 10% of self-consistent runs for 56 of the 58 of those that had both."}, "notes": ["The anisotropy is for 0 K, and includes the dipolar energy. We haven't tested the orbital moments against measurements.", "An element's sites are numbered as they come in the structure.", "The remaining notes are on the crystal's structure and ground state.", "Without a U, the gap in r²SCAN+rVV10 of a compound with moments on an open d shell can be several times too narrow.", "r²SCAN+rVV10 can choose the wrong magnetic order, or give one to a crystal that really has none."], "caution": "Some of these results are doubtful; see the notes after them.", "values": {"anisotropy_constant_MJ_per_m3": 0.0069, "anisotropy_energy_meV_per_magnetic_atom": 0.0039, "easy_axis": "b", "hard_axis": "[−0.16 0 1]", "direction_is_clear_of_the_known_error": false, "orbital_moments_μB": {"spins along b": {"Mn": 0.003}, "spins along [1 0 0.78]": {"Mn": 0.003}}}, "structure": {"cell": {"a": 13.09, "b": 3.481, "c": 8.176, "beta": 105.53}, "sites": [["Mn", "4i", 0.3286, 0, 0.6633], ["Sn", "2a", 0, 0, 0], ["S", "4i", 0.1499, 0, 0.5193], ["S", "4i", 0.1981, 0, 0.1547], ["S", "4i", 0.5156, 0, 0.784]], "relaxed_in": "r²SCAN+rVV10", "starting_structure": "a calculated one from the Alexandria database"}, "ground_state": {"method": "r²SCAN+rVV10", "program": "dft", "energy_above_hull_meV_per_atom": 28, "magnetic_order": "antiferromagnetic"}, "notes_on_the_results": {"notes": ["In the calculated order, spins are parallel out to 5.97 Å, and opposed in all of the Mn–Mn pairs at 6.10 Å and in all at 6.61 Å. The real crystal's pattern can be another.", "Spin–orbit coupling is added to the collinear state by second variation. In r²SCAN the spin moments within atomic spheres are Mn ±3.04, S1 ±0.13, S2 ±0.08, S3 ±0.04 μB. Without spin–orbit coupling, and on a rough k-mesh, the gap is about 0.8 eV.", "The easiest direction comes out as b. Spins along [1 0 0.78] cost 0.0039 meV per magnetic atom more, and along [−0.16 0 1], the hardest, 0.0169. The barrier between the first two is K = 0.0069 MJ/m³, to within about 0.0002 from the k-points and their smearing. K is less than semilocal functionals usually miss by in an insulator, so which direction is easier isn't settled.", "In meV per magnetic atom, the energy along [1 0 0.78] less that along b is made of −0.0278 from spin–orbit coupling in second variation and +0.0317 from the dipolar fields between the atoms (without a sample's shape). Half the change in each element's spin–orbit energy is Mn −0.0177, Sn −0.0002, S −0.0101. That splits what two elements cause together equally between them, and would add up to the first part if second order were exact.", "Orbital moments are means over a site's atoms, projected on orthogonalised (Löwdin) atomic orbitals, in second variation, and positive where parallel to the atom's spin.", "The dipolar part is summed over the spin density of the run without spin–orbit coupling. It leaves out each atom's field on itself, taking an atom to be all the points that lie nearest to it. With touching spheres as the atoms, it would be +0.0314 meV per magnetic atom, in place of +0.0317.", "In its projected form, r²SCAN sees the spin density only along the direction that is being tested, so a tilt of the spins away from that direction has no exchange field.", "The finest k-mesh has 384 points, with a smearing of 0.05 eV. The directions are compared by their free energies at that smearing. The PAW data and the cutoff, of 528 eV, are the defaults of the DFT code.", "The remaining notes are on the crystal's structure and ground state.", "The crystal's relaxation moved far from the starting structure."]}, "run_times": {"this_property": ["r²SCAN single point (18 atoms, 48 k-points, spin-polarised): 15 s on 4 vCPUs (Intel Xeon).", "NumPy and SciPy, dipolar sum over the spin density: 8 s on 4 vCPUs (Intel Xeon).", "r²SCAN single point with force-theorem magnetic anisotropy, continued from the converged state (18 atoms, 48 k-points, 384-point k-mesh for the non-self-consistent bands, spin-polarised): 3.0 min on 4 vCPUs (Intel Xeon).", "Together these used 13 vCPU-minutes."]}}